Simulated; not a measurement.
{"formula": "SrMnO3", "space_group": "Pm-3m", "property": "magnetic ground state among collinear orders", "method": {"name": "r²SCAN+U (U = 1.7 eV on Mn)", "program": "dft", "known_error": "On oxides and halides with a U in our tests, it told rightly whether a magnet has a net moment or is an antiferromagnet in 158 of 184, missed measured ordered moments by 0.3 μB on average, and gave an order to 10 of 11 that really have none. Its competing phases and elements may have used any of our builds. Put on one zero, their energies agreed within 0.13 meV per atom in nine of ten, but about one magnetic run in fifty ended in another state."}, "notes": ["The moments are spins alone, and a site's is that within a sphere whose radius is about 0.4 of its atom's shortest bond.", "In our tests on oxides, the gap in r²SCAN with a U missed measured ones by 0.5 eV on average, and was about as often too wide as too narrow."], "caution": "Some of these results are doubtful; see the notes after them.", "structure": {"cell": {"a": 3.798}, "sites": [["Sr", "1a", 0, 0, 0], ["Mn", "1b", 0.5, 0.5, 0.5], ["O", "3c", 0, 0.5, 0.5]], "relaxed_in": "r²SCAN+U (U = 1.7 eV on Mn)", "starting_structure": "a calculated one from the Open Quantum Materials Database"}, "values": {"magnetic_order": "antiferromagnetic", "kind_of_order_is_decided_in_this_method": true, "net_moment_μB_per_formula_unit": 0.0, "site_moments_μB": {"Mn": [2.51, -2.51]}, "list_of_orders": [{"order": "the ground state's order (spins opposed in all of the Mn–Mn pairs at 3.81 Å)", "energy_meV_per_magnetic_atom": -60}, {"order": "spins opposed in 2/3 of the Mn–Mn pairs at 3.81 Å", "energy_meV_per_magnetic_atom": -46}, {"order": "spins opposed in half of the Mn–Mn pairs at 3.81 Å", "energy_meV_per_magnetic_atom": -36}, {"order": "spins opposed in 1/3 of the Mn–Mn pairs at 3.81 Å", "energy_meV_per_magnetic_atom": -26}, {"order": "parallel spins", "energy_meV_per_magnetic_atom": 0}]}, "ground_state": {"method": "r²SCAN+U", "program": "dft", "energy_above_hull_meV_per_atom": 40}, "notes_on_the_results": {"notes": ["By their coarse meshes of k-points, the list's energies can be several meV off.", "The crystal's relaxation began in space group R-3c with 10 atoms in the primitive cell, and ended within 0.03 Å of the higher symmetry of space group Pm-3m.", "The crystal lies 40 meV per atom above another structure of this formula, one from the Materials Project in space group C222_1.", "Spins are opposed in all of the Mn–Mn pairs at 3.80 Å and in none at 5.37 Å. The spins form alternating (111) layers, 2.2 Å apart. The pairs that O bridges at over 140° are Mn–O–Mn at 3.80 Å (180°), all opposed.", "This is the lowest state found from 12 collinear starts. The list's distances and energies, per Mn, are from rougher runs with fewer k-points, on the structure relaxed from parallel spins. With the two compared states relaxed and with the full k-points, this state lies 69 meV per Mn below parallel spins. The list leaves out the state without moments, which lies at +2544. In the list, the states at −26 and 0 are metals."]}}